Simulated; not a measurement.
{"formula": "Sc3SiN", "space_group": "Pm-3m", "property": "electric field gradients and quadrupole couplings", "method": {"name": "r²SCAN", "program": "dft", "known_error": "In our tests on 74 crystals, 83 quadrupole couplings of various elements lay typically 10% from the measured ones, and within 25% four times in five, though small ones can be far off."}, "notes": ["The gradients are for atoms at rest. Vzz is the tensor's principal value of largest size. A coupling is the size of eQVzz/h, for the isotope's tabulated quadrupole moment Q (Stone, IAEA, INDC(NDS)-0833, 2021)."], "values": {"sites": {"Sc": {"Vzz_1e21_V_per_m2": -9.29, "asymmetry": 0.0, "Vzz_axis": "along ⟨100⟩ (towards a neighbouring N)", "isotope": "45Sc", "quadrupole_coupling_size_MHz": 49.4, "highest_NQR_line_MHz": 10.6}, "Si": {"Vzz_1e21_V_per_m2": 0.0}, "N": {"Vzz_1e21_V_per_m2": 0.0}}}, "structure": {"cell": {"a": 4.331}, "sites": [["Sc", "3c", 0, 0.5, 0.5], ["Si", "1a", 0, 0, 0], ["N", "1b", 0.5, 0.5, 0.5]], "relaxed_in": "r²SCAN", "starting_structure": "a calculated one from the Alexandria database"}, "ground_state": {"method": "r²SCAN", "program": "dft", "energy_above_hull_meV_per_atom": 81, "magnetic_order": "none"}, "notes_on_the_results": {"notes": ["Among the atoms of Sc, Vzz lies along 3 different directions."]}, "run_times": {"this_property": ["r²SCAN single point with electric field gradients, 2 runs (5 atoms): 7 s (2,916 k-points) and 10 s (5,324 k-points) on 4 vCPUs (AMD EPYC)."]}}